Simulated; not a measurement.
{"material": "amorphous Hf₀.₆Y₀.₄O₁.₈ on SiGe₃", "family": "amorphous insulators on silicon, germanium and other cubic channels", "design": {"channel": "SiGe3", "host": "Hf", "guest": "Y", "share": 0.4, "nitrogen": 0}, "what": "one cell of amorphous Hf₀.₆Y₀.₄O₁.₈", "formula": "Hf21Y14O63", "method": "Quenched from the melt with the learned potential PET-MAD, which also gave the vibrations, and relaxed with its cell in r²SCAN (our DFT code). The gap with vibrations is from one snapshot, so its difference from the gap at rest is noisy. A gap is at Γ. It passes over one filled level for every 20 anions, and up to as many empty ones that are spread over fewer than ten atoms. The optical permittivity is from r²SCAN in VASP.", "check_against_measurements": {"summary": "This method failed its check, against internal photoemission from one group on 12 channels and photoemission from seven groups on silicon. Between channels, a change in the insulator's conduction edge over the channel's valence edge was 0.68 eV off (root mean square), where 0.5 was allowed and predicting no change gives 0.70. A change of insulator was 0.69 eV off for electrons, against 0.64, and 0.87 for holes, against 0.92. Without silica, both were about twice as far off as predicting no change. Against internal photoemission, the conduction edges of insulators other than silica lay 0.5 eV too low on silicon, on average, and 0.5 eV too high on germanium. Barriers for holes were 0.7 eV too high on average, and Al₂O₃'s and HfO₂'s on silicon 0.9 to 2.3 eV too high. Nine of the alloy channels weren't compared, SiGe among them. The channel's gap, which the barrier for electrons subtracts, is unchecked, as are the density, the permittivity and the bonds.", "properties": {}}, "caveats": ["By our own rule, a cell is partly crystallised if its cations' strongest Bragg peak is over half a perfect crystal's. Glassy ones have 0.15 to 0.4 of it, and some lie between.", "The hybrid's gaps of these glasses can miss those of real films by about 2 eV either way. Silica's is 9.9 eV against a measured 8.9 (Afanas'ev and Stesmans, 2000)."], "quench_ps": 14.1, "partly_crystallised": false, "density_g_cm3": 7.17, "optical_permittivity_zz": 3.899, "gap_ev": {"r2scan": 4.609, "hse06": 5.631, "dielectric_dependent_pbe0": 6.437, "dielectric_dependent_pbe0_with_vibrations": 6.243}, "cations": {"Hf": {"anions_around": 6.143, "median_bond_angstrom": 2.085}, "Y": {"anions_around": 6.929, "median_bond_angstrom": 2.354}}, "largest_force_left_ev_angstrom": 0.046, "structure_from_learned_potential": {"lattice_angstrom": [[11.183, 0.0, 0.0], [0.0, 11.183, 0.0], [0.0, 0.0, 11.183]], "sites_fractional": [["O", 0.6495, 0.6827, 0.7752], ["Hf", 0.9727, 0.1274, 0.4991], ["Hf", 0.4742, 0.5705, 0.1919], ["Hf", 0.721, 0.5768, 0.3284], ["O", 0.0262, 0.0719, 0.943], ["O", 0.1726, 0.1151, 0.4749], ["O", 0.2153, 0.759, 0.9857], ["Hf", 0.6995, 0.9229, 0.4413], ["Hf", 0.9137, 0.5413, 0.1027], ["Y", 0.7931, 0.9972, 0.7132], ["O", 0.1313, 0.8786, 0.7565], ["O", 0.8107, 0.5091, 0.4717], ["Hf", 0.2136, 0.3315, 0.8021], ["Y", 0.692, 0.3121, 0.1172], ["O", 0.4856, 0.5328, 0.9105], ["O", 0.8468, 0.4024, 0.0125], ["O", 0.7389, 0.9773, 0.2764], ["O", 0.459, 0.7324, 0.5481], ["Hf", 0.8515, 0.0134, 0.9763], ["O", 0.2588, 0.4233, 0.6432], ["Y", 0.1705, 0.991, 0.3123], ["Hf", 0.6199, 0.496, 0.7944], ["O", 0.0498, 0.4469, 0.2281], ["O", 0.9314, 0.9426, 0.1284], ["O", 0.8065, 0.14, 0.8499], ["Y", 0.8015, 0.6331, 0.6303], ["O", 0.7191, 0.7538, 0.378], ["O", 0.235, 0.6405, 0.5331], ["O", 0.8718, 0.6921, 0.0161], ["Hf", 0.1648, 0.1389, 0.0501], ["O", 0.8836, 0.2252, 0.3617], ["O", 0.2819, 0.4071, 0.3941], ["Y", 0.8055, 0.8005, 0.1794], ["O", 0.9729, 0.0851, 0.672], ["O", 0.2802, 0.2717, 0.1172], ["O", 0.9759, 0.6616, 0.6964], ["Hf", 0.8942, 0.0871, 0.2399], ["O", 0.4207, 0.7499, 0.8015], ["O", 0.2521, 0.0785, 0.8973], ["O", 0.9813, 0.9939, 0.3791], ["O", 0.6268, 0.3547, 0.9129], ["Y", 0.1873, 0.5909, 0.3354], ["O", 0.7937, 0.145, 0.1011], ["O", 0.2428, 0.8, 0.2683], ["O", 0.285, 0.5333, 0.164], ["Hf", 0.3256, 0.6313, 0.9082], ["O", 0.2393, 0.9969, 0.1271], ["O", 0.6086, 0.9428, 0.7991], ["Hf", 0.4551, 0.3423, 0.966], ["O", 0.2002, 0.6377, 0.7751], ["O", 0.5121, 0.1734, 0.0158], ["Y", 0.028, 0.7365, 0.8821], ["O", 0.3627, 0.0722, 0.328], ["O", 0.7192, 0.831, 0.6052], ["O", 0.1893, 0.1916, 0.6924], ["O", 0.4005, 0.9663, 0.6745], ["O", 0.4548, 0.9277, 0.0019], ["O", 0.4302, 0.6945, 0.0573], ["Hf", 0.9369, 0.4075, 0.3781], ["O", 0.1062, 0.2951, 0.9527], ["O", 0.5597, 0.5023, 0.3518], ["O", 0.5475, 0.479, 0.6419], ["O", 0.3869, 0.2645, 0.8213], ["O", 0.2739, 0.8984, 0.4784], ["Hf", 0.5501, 0.8184, 0.6824], ["Y", 0.8904, 0.3295, 0.8442], ["Hf", 0.1709, 0.4238, 0.0848], ["Y", 0.4186, 0.5267, 0.5127], ["O", 0.5255, 0.9489, 0.4694], ["Hf", 0.1106, 0.047, 0.7857], ["Y", 0.445, 0.065, 0.8573], ["O", 0.066, 0.5516, 0.008], ["Hf", 0.2177, 0.2913, 0.522], ["O", 0.7033, 0.9098, 0.0406], ["Hf", 0.3716, 0.0548, 0.5102], ["O", 0.0522, 0.4103, 0.7471], ["Hf", 0.4018, 0.8108, 0.381], ["O", 0.0342, 0.3031, 0.5027], ["O", 0.6443, 0.6411, 0.1622], ["Hf", 0.3243, 0.8437, 0.1028], ["O", 0.7929, 0.0528, 0.5235], ["O", 0.3915, 0.2307, 0.5076], ["O", 0.8005, 0.431, 0.2423], ["O", 0.0475, 0.5282, 0.4646], ["O", 0.4989, 0.4013, 0.1391], ["O", 0.4767, 0.8632, 0.2298], ["Y", 0.2729, 0.7938, 0.6567], ["O", 0.89, 0.892, 0.8472], ["O", 0.0634, 0.1413, 0.1997], ["O", 0.7926, 0.4729, 0.7485], ["Y", 0.5868, 0.7786, 0.9582], ["Y", 0.4132, 0.2633, 0.2862], ["Hf", 0.1058, 0.5485, 0.638], ["O", 0.3881, 0.6379, 0.3408], ["O", 0.5859, 0.1987, 0.2491], ["O", 0.8914, 0.6405, 0.255], ["O", 0.2836, 0.4492, 0.9338], ["Y", 0.5717, 0.0299, 0.1518]]}, "structure_after_r2scan": {"lattice_angstrom": [[11.025, -0.05, 0.082], [-0.05, 11.162, 0.296], [0.082, 0.296, 11.303]], "sites_fractional": [["O", 0.6492, 0.6849, 0.7839], ["Hf", 0.9736, 0.1208, 0.4934], ["Hf", 0.4722, 0.5686, 0.1925], ["Hf", 0.7168, 0.5703, 0.3322], ["O", 0.0274, 0.0807, 0.9419], ["O", 0.1757, 0.1143, 0.4765], ["O", 0.2117, 0.7602, 0.986], ["Hf", 0.7038, 0.9181, 0.4419], ["Hf", 0.9119, 0.5447, 0.1058], ["Y", 0.7935, 0.9959, 0.713], ["O", 0.1349, 0.8785, 0.7594], ["O", 0.8057, 0.4966, 0.4725], ["Hf", 0.2134, 0.3379, 0.8018], ["Y", 0.6939, 0.3153, 0.1172], ["O", 0.4806, 0.5316, 0.9138], ["O", 0.8492, 0.4097, 0.0152], ["O", 0.741, 0.9742, 0.2755], ["O", 0.4593, 0.731, 0.5505], ["Hf", 0.851, 0.018, 0.9759], ["O", 0.2604, 0.4257, 0.6394], ["Y", 0.1749, 0.9915, 0.3116], ["Hf", 0.6185, 0.5001, 0.8002], ["O", 0.0493, 0.4453, 0.2306], ["O", 0.9341, 0.9456, 0.1286], ["O", 0.8036, 0.1397, 0.8425], ["Y", 0.7947, 0.6302, 0.6197], ["O", 0.7212, 0.7439, 0.3903], ["O", 0.2329, 0.6465, 0.5276], ["O", 0.8675, 0.6968, 0.0186], ["Hf", 0.171, 0.1383, 0.0446], ["O", 0.8878, 0.2227, 0.3534], ["O", 0.2793, 0.4079, 0.396], ["Y", 0.8064, 0.8013, 0.1831], ["O", 0.9768, 0.0754, 0.6653], ["O", 0.2892, 0.2738, 0.1065], ["O", 0.972, 0.6668, 0.6846], ["Hf", 0.8972, 0.0878, 0.2351], ["O", 0.4158, 0.7495, 0.801], ["O", 0.2543, 0.0755, 0.8945], ["O", 0.9833, 0.9908, 0.3766], ["O", 0.6275, 0.3562, 0.9217], ["Y", 0.1854, 0.588, 0.3336], ["O", 0.8019, 0.1516, 0.0943], ["O", 0.2379, 0.7952, 0.2717], ["O", 0.284, 0.5307, 0.1608], ["Hf", 0.3205, 0.6325, 0.9121], ["O", 0.2445, 0.9957, 0.1278], ["O", 0.6078, 0.9391, 0.7985], ["Hf", 0.4471, 0.3401, 0.9742], ["O", 0.197, 0.6359, 0.7748], ["O", 0.5073, 0.1687, 0.0167], ["Y", 0.0257, 0.7348, 0.8761], ["O", 0.3669, 0.0801, 0.3225], ["O", 0.7206, 0.8295, 0.6085], ["O", 0.1857, 0.1973, 0.6984], ["O", 0.4049, 0.9639, 0.6678], ["O", 0.4536, 0.9262, 0.9998], ["O", 0.4311, 0.6942, 0.0559], ["Hf", 0.9348, 0.4037, 0.3793], ["O", 0.1036, 0.299, 0.9554], ["O", 0.5541, 0.4874, 0.3532], ["O", 0.5609, 0.4978, 0.6407], ["O", 0.3886, 0.273, 0.8245], ["O", 0.2742, 0.8993, 0.4747], ["Hf", 0.5476, 0.8175, 0.6838], ["Y", 0.8881, 0.3322, 0.8513], ["Hf", 0.1667, 0.4204, 0.0859], ["Y", 0.4179, 0.5235, 0.5168], ["O", 0.5284, 0.9462, 0.4602], ["Hf", 0.1077, 0.0456, 0.7876], ["Y", 0.4491, 0.0683, 0.8573], ["O", 0.0663, 0.5543, 0.0081], ["Hf", 0.2162, 0.2882, 0.5261], ["O", 0.702, 0.9151, 0.0444], ["Hf", 0.376, 0.0526, 0.5031], ["O", 0.0491, 0.4118, 0.7453], ["Hf", 0.3984, 0.804, 0.3828], ["O", 0.0314, 0.2965, 0.5023], ["O", 0.6433, 0.6451, 0.1691], ["Hf", 0.3206, 0.8395, 0.102], ["O", 0.7926, 0.05, 0.5207], ["O", 0.3943, 0.2292, 0.507], ["O", 0.7974, 0.433, 0.2431], ["O", 0.0446, 0.5237, 0.4662], ["O", 0.5025, 0.4029, 0.1398], ["O", 0.4719, 0.8601, 0.2301], ["Y", 0.2704, 0.7936, 0.655], ["O", 0.8967, 0.899, 0.8514], ["O", 0.0705, 0.1429, 0.1948], ["O", 0.7937, 0.478, 0.7539], ["Y", 0.5918, 0.7842, 0.9585], ["Y", 0.4224, 0.2718, 0.2927], ["Hf", 0.1022, 0.5534, 0.6337], ["O", 0.3901, 0.6332, 0.3409], ["O", 0.5913, 0.1966, 0.2493], ["O", 0.893, 0.6385, 0.2578], ["O", 0.278, 0.45, 0.9329], ["Y", 0.5644, 0.0306, 0.1567]]}, "run_times": ["r²SCAN and HSE06 on the channel's crystal in our DFT code (8 atoms): 227 s on 16 vCPUs (AMD EPYC).", "melt, quench and vibrations of the glass with PET-MAD, 6 runs (98 atoms): 840 to 2,574 s each on 4 vCPUs (AMD EPYC, Intel Xeon).", "r²SCAN relaxation of the glass in our DFT code, 6 runs (98 atoms): 110 to 1,325 s each on 16 vCPUs (AMD EPYC, Intel Xeon).", "levels of the glass in our DFT code, once with HSE06 and twice with dielectric-dependent PBE0, 6 runs (98 atoms): 412 to 1,794 s each on 16 vCPUs (AMD EPYC, Intel Xeon).", "melt and quench of the insulator on the channel with PET-MAD, 10 runs (216 atoms): 558 to 993 s each on 16 vCPUs (AMD EPYC, Intel Xeon).", "r²SCAN relaxation of the stack in our DFT code, 10 runs (216 atoms): 238 to 813 s each on 16 vCPUs (AMD EPYC, Intel Xeon)."]}